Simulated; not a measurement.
{"formula": "Tl3GdBr6", "space_group": "C2", "property": "Bader charges", "method": {"name": "r²SCAN+rVV10, with Bader's analysis of the density", "program": "our DFT code", "known_error": "In our tests on over 100 crystals, our DFT code's and VASP's mean charges of an element differed by 0.01 e in the median, and by about 0.3 e at most, in perchlorates, where our DFT code's match a calculation with all the electrons."}, "notes": ["A Bader charge is not an oxidation state: in a salt it's usually smaller, and in an alloy it also counts how the atoms share the space.", "Our own script averages the atoms' charges, and gives any maximum of the density on a bond between two like atoms of a non-metal or metalloid to those atoms.", "The values leave out spin–orbit coupling.", "The remaining notes are on the crystal's structure and ground state.", "Without spin–orbit coupling, the gap in r²SCAN+rVV10 of a halide of Tl or Pb is typically about 10% too narrow.", "With spin–orbit coupling a gap in r²SCAN+rVV10 is usually too narrow, so it needn't be nearer the real one than the gap without.", "r²SCAN+rVV10 can choose the wrong magnetic order, or give one to a crystal that really has none."], "caution": "The crystal's structure or ground state is in some doubt; see the notes after the results.", "values": {"mean_charges_e": {"Tl": 0.69, "Gd": 2.0, "Br": -0.68}, "mean_basin_volumes_Å3": {"Tl": 32.8, "Gd": 17.1, "Br": 40.4}}, "structure": {"cell": {"a": 8.029, "b": 13.914, "c": 7.384, "beta": 112.96}, "sites": [["Tl", "2a", 0, 0, 0], ["Tl", "2a", 0, 0.3323, 0], ["Tl", "2b", 0, 0.8444, 0.5], ["Gd", "2a", 0, 0.662, 0], ["Br", "4c", 0.2058, 0.6631, 0.7629], ["Br", "4c", 0.2334, 0.8066, 0.2372], ["Br", "4c", 0.2297, 0.52, 0.2436]], "relaxed_in": "r²SCAN+rVV10", "starting_structure": "a calculated one, made by putting other elements into a structure from the Materials Project or the Crystallography Open Database and relaxing it with the learned potential PET-OMat"}, "ground_state": {"method": "r²SCAN+rVV10", "program": "our DFT code", "energy_above_hull_meV_per_atom": 73, "magnetic_order": "ferromagnetic", "kind_of_order_is_decided_in_this_method": false}, "notes_on_the_results": {"notes": ["The basins leave out 6% of the cell, where the density is under 0.001 electrons per bohr³.", "The remaining notes are on the crystal's structure and ground state.", "Another structure of this formula, one built by analogy with a form of Tl₃YBr₆, in space group P2_1/c, lies 37 meV per atom below the crystal.", "The magnetic order is undecided, since the lowest states are too close to rank with confidence. The spins lie 7.4 Å or more apart and hardly couple, so they would be paramagnetic at all but the lowest temperatures."]}, "run_times": {"this_property": ["Our DFT code, r²SCAN+rVV10 single point with Bader charges (10 atoms, 120 k-points, spin-polarised): 74 s on 16 vCPUs (AMD EPYC)."]}}